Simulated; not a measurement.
{"series": "Wet etching by H₂O₂, as an oxidant, with 3 further water molecules: Ge–GeH₃, with OH or F on the centre", "what_changes": "the number of F groups on the centre", "about": "These values are gathered from the members' own records, and the series may have further members that aren't given here. A pair of members is compared in the methods that have both. The methods disagree on it if two put it in opposite orders, each by more than any stated margin, and it's otherwise too close to tell if one is within that margin. Signs are counted likewise. A percentage is null where the mean size is within the margin. Agreement between methods doesn't show that they're right.", "quantities": [{"quantity": "the free-energy barrier at 25 °C, in kJ/mol, as the largest rise from the separate reactants, their complex or an intermediate", "methods_and_checks": ["Each cluster is a free molecule, whose name gives the bond that breaks after a dash, or as atoms 1 and 2 of its SMILES, and one step's rate isn't a film's etch rate. The functionals' values are def2-TZVPD single points by PySCF 2.15.1, in SMD water unless another continuum is named, on B3LYP-D4's structures, which a learned potential proposed, and with B3LYP-D4's vibrations. Any CCSD(T) is Psi4 1.11's DLPNO, with MP2's correction to the basis limit and ωB97M-V's solvation. The separate reactants are the cluster alone, and the etchant with its waters, each at 1 mol/L but for water, which is pure. Every method's barrier is along the path whose top is the lowest found by ωB97M-V, though it may start from a minimum beside that path, and every method's highest free energy is on that same path, which needn't be the lowest by the other methods. These calculations missed their check against measurements. ωB97M-V's barriers are 13 kJ/mol (17%) off on average for molecules in water, and order 49 of 53 clearly different pairs rightly, but its differences are about as far off as the measured ones are large. Against films' etch rates it's 27 kJ/mol (30%) off for Si, Ge and their compounds, and 44 (54%) too low for metals' oxides. It orders only 24 of 35 clear pairs of films rightly, and wrongly makes nitride faster than silica in dilute HF, and Ge slower than Si in H₂O₂.", "In our oxidations by peroxides, ωB97M-V is on average 14 kJ/mol (about 12% of the barrier) above CCSD(T) at 100 highest saddles whose O–O is over 1.7 Å, by up to 49, but on average level with it at 292 shorter ones. So a barrier with a long O–O is probably too high, and its choice between two mechanisms with unlike O–O lengths is unreliable.", "The products' complex is the lowest oxidised form that was found, which may lie further steps beyond the last saddle."], "members": [{"member": "Ge(OH)₃–GeH₃", "note": "Oxidation in several steps.", "ωB97M-V": 125.1, "PBE0-D3(BJ)": 110.0, "r²SCAN-D4": 74.8, "LC-ωPBE-D3(BJ)": 147.6, "ωB97M-V in C-PCM": 111.4}, {"member": "Ge(OH)₂F–GeH₃", "note": "Oxidation in several steps.", "ωB97M-V": 115.6, "PBE0-D3(BJ)": 99.0, "r²SCAN-D4": 59.7, "LC-ωPBE-D3(BJ)": 139.3, "ωB97M-V in C-PCM": 105.1}, {"member": "Ge(OH)F₂–GeH₃", "note": "Oxidation in several steps. Its record lists a doubt.", "ωB97M-V": 111.1, "LC-ωPBE-D3(BJ)": 144.2, "ωB97M-V in C-PCM": 106.1}, {"member": "GeF₃–GeH₃", "note": "Oxidation in several steps. Its record lists a doubt.", "ωB97M-V": 88.1, "PBE0-D3(BJ)": 82.8, "r²SCAN-D4": 57.4, "LC-ωPBE-D3(BJ)": 120.6, "ωB97M-V in C-PCM": 82.6}]}, {"quantity": "the path's highest free energy above the separate reactants at 25 °C, in kJ/mol", "methods_and_checks": ["Each cluster is a free molecule, whose name gives the bond that breaks after a dash, or as atoms 1 and 2 of its SMILES, and one step's rate isn't a film's etch rate. The functionals' values are def2-TZVPD single points by PySCF 2.15.1, in SMD water unless another continuum is named, on B3LYP-D4's structures, which a learned potential proposed, and with B3LYP-D4's vibrations. Any CCSD(T) is Psi4 1.11's DLPNO, with MP2's correction to the basis limit and ωB97M-V's solvation. The separate reactants are the cluster alone, and the etchant with its waters, each at 1 mol/L but for water, which is pure. Every method's barrier is along the path whose top is the lowest found by ωB97M-V, though it may start from a minimum beside that path, and every method's highest free energy is on that same path, which needn't be the lowest by the other methods. These calculations missed their check against measurements. ωB97M-V's barriers are 13 kJ/mol (17%) off on average for molecules in water, and order 49 of 53 clearly different pairs rightly, but its differences are about as far off as the measured ones are large. Against films' etch rates it's 27 kJ/mol (30%) off for Si, Ge and their compounds, and 44 (54%) too low for metals' oxides. It orders only 24 of 35 clear pairs of films rightly, and wrongly makes nitride faster than silica in dilute HF, and Ge slower than Si in H₂O₂.", "In our oxidations by peroxides, ωB97M-V is on average 14 kJ/mol (about 12% of the barrier) above CCSD(T) at 100 highest saddles whose O–O is over 1.7 Å, by up to 49, but on average level with it at 292 shorter ones. So a barrier with a long O–O is probably too high, and its choice between two mechanisms with unlike O–O lengths is unreliable.", "The products' complex is the lowest oxidised form that was found, which may lie further steps beyond the last saddle."], "members": [{"member": "Ge(OH)₃–GeH₃", "ωB97M-V": 125.1, "PBE0-D3(BJ)": 110.0, "r²SCAN-D4": 74.8, "LC-ωPBE-D3(BJ)": 147.6, "ωB97M-V in C-PCM": 111.4}, {"member": "Ge(OH)₂F–GeH₃", "ωB97M-V": 115.6, "PBE0-D3(BJ)": 99.0, "r²SCAN-D4": 59.7, "LC-ωPBE-D3(BJ)": 139.3, "ωB97M-V in C-PCM": 105.1}, {"member": "Ge(OH)F₂–GeH₃", "ωB97M-V": 111.1, "LC-ωPBE-D3(BJ)": 144.2, "ωB97M-V in C-PCM": 106.1}, {"member": "GeF₃–GeH₃", "ωB97M-V": 88.1, "PBE0-D3(BJ)": 82.8, "r²SCAN-D4": 57.4, "LC-ωPBE-D3(BJ)": 120.6, "ωB97M-V in C-PCM": 82.6}]}, {"quantity": "the free energy of the whole reaction with the neutral reagent, between separate molecules with no explicit water at 25 °C, in kJ/mol", "methods_and_checks": ["Each cluster is a free molecule, whose name gives the bond that breaks after a dash, or as atoms 1 and 2 of its SMILES, and one step's rate isn't a film's etch rate. The functionals' values are def2-TZVPD single points by PySCF 2.15.1, in SMD water unless another continuum is named, on B3LYP-D4's structures, which a learned potential proposed, and with B3LYP-D4's vibrations. Any CCSD(T) is Psi4 1.11's DLPNO, with MP2's correction to the basis limit and ωB97M-V's solvation. The separate reactants are the cluster alone, and the etchant with its waters, each at 1 mol/L but for water, which is pure.", "Against eight measured equilibria, ωB97M-V's net reactions are 28 kJ/mol (109%) too favourable for the four in which HF replaces a borate's OH, and 6 (47%) off on average for the rest."], "members": [{"member": "Ge(OH)₃–GeH₃", "ωB97M-V": -364.1, "PBE0-D3(BJ)": -348.6, "r²SCAN-D4": -358.7, "LC-ωPBE-D3(BJ)": -365.0, "CCSD(T)": -372.7, "ωB97M-V in C-PCM": -367.6}, {"member": "Ge(OH)₂F–GeH₃", "ωB97M-V": -352.3, "PBE0-D3(BJ)": -338.2, "r²SCAN-D4": -348.1, "LC-ωPBE-D3(BJ)": -353.9, "CCSD(T)": -362.3, "ωB97M-V in C-PCM": -355.9}, {"member": "Ge(OH)F₂–GeH₃", "ωB97M-V": -338.8, "PBE0-D3(BJ)": -325.3, "r²SCAN-D4": -335.6, "LC-ωPBE-D3(BJ)": -341.2, "CCSD(T)": -349.4, "ωB97M-V in C-PCM": -344.1}, {"member": "GeF₃–GeH₃", "ωB97M-V": -328.0, "PBE0-D3(BJ)": -316.1, "r²SCAN-D4": -327.2, "LC-ωPBE-D3(BJ)": -331.6, "CCSD(T)": -340.9, "ωB97M-V in C-PCM": -334.5}], "agreement": {"margin": 4.0, "all methods": {"on_each_member's_sign": {"agree": 4, "disagree": 0}, "on_each_pair's_order": {"agree": 6, "disagree": 0}}, "PBE0-D3(BJ) against ωB97M-V": {"on_each_member's_sign": {"agree": 4, "disagree": 0}, "on_each_pair's_order": {"agree": 6, "disagree": 0}, "mean_difference": 13.8, "mean_absolute_difference_as_percent_of_the_mean_size": 4.0, "mean_absolute_difference_in_changes_between_members_as_percent_of_their_mean_size": 9.4}, "r²SCAN-D4 against ωB97M-V": {"on_each_member's_sign": {"agree": 4, "disagree": 0}, "on_each_pair's_order": {"agree": 6, "disagree": 0}, "mean_difference": 3.4, "mean_absolute_difference_as_percent_of_the_mean_size": 1.0, "mean_absolute_difference_in_changes_between_members_as_percent_of_their_mean_size": 12.2}, "LC-ωPBE-D3(BJ) against ωB97M-V": {"on_each_member's_sign": {"agree": 4, "disagree": 0}, "on_each_pair's_order": {"agree": 6, "disagree": 0}, "mean_difference": -2.12, "mean_absolute_difference_as_percent_of_the_mean_size": 0.6, "mean_absolute_difference_in_changes_between_members_as_percent_of_their_mean_size": 7.3}, "CCSD(T) against ωB97M-V": {"on_each_member's_sign": {"agree": 4, "disagree": 0}, "on_each_pair's_order": {"agree": 6, "disagree": 0}, "mean_difference": -10.5, "mean_absolute_difference_as_percent_of_the_mean_size": 3.0, "mean_absolute_difference_in_changes_between_members_as_percent_of_their_mean_size": 11.1}, "ωB97M-V in C-PCM against ωB97M-V": {"on_each_member's_sign": {"agree": 4, "disagree": 0}, "on_each_pair's_order": {"agree": 6, "disagree": 0}, "mean_difference": -4.72, "mean_absolute_difference_as_percent_of_the_mean_size": 1.4, "mean_absolute_difference_in_changes_between_members_as_percent_of_their_mean_size": 8.8}}}]}